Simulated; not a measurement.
{"formula": "Sr2Bi4Ti5O18", "space_group": "P1", "property": "refractive index and optical absorption", "method": {"name": "r²SCAN by independent particles, moved to HSE06's gap, without excitons, local fields, phonons or spin–orbit coupling", "program": "dft", "known_error": "In our tests on 54 crystals with direct gaps over 1.2 eV, it missed the refractive index measured below the gap by 3% on average, while Abbe numbers were about a quarter too high, and absorption near the edge was often only half the measured."}, "notes": ["If p, d or f levels of Bi form a band edge, spin–orbit coupling mixes them, which can brighten a weak or forbidden transition, though not one that parity forbids, and can shrink the spread between polarisations.", "The onsets share the error of HSE06's gap. In our tests on 25 oxides of early transition metals to which it gave 2 to 4 eV, HSE06 missed the measured gap, mostly an edge of absorption, by 0.4 eV on average, and was usually too wide."], "caution": "Some of these results are doubtful; see the notes after them.", "structure": {"cell": {"a": 5.473, "b": 5.495, "c": 24.635, "alpha": 96.37, "beta": 90.17, "gamma": 90.63}, "sites": [["Sr", "1a", 0, 0, 0], ["Sr", "1a", -0.0022, 0.1676, 0.3319], ["Sr", "1a", 0.4901, 0.67, 0.3325], ["Sr", "1a", 0.4995, 0.5877, 0.1707], ["Bi", "1a", 0.003, 0.2017, 0.5015], ["Bi", "1a", 0.0184, 0.0428, 0.1633], ["Bi", "1a", 0.0296, 0.8228, 0.7981], ["Bi", "1a", 0.4892, 0.3257, 0.7971], ["Bi", "1a", 0.4978, 0.7007, 0.5015], ["Bi", "1a", 0.5263, 0.4701, 0.9849], ["Bi", "1a", 0.53, 0.7651, 0.6938], ["Bi", "1a", 0.9822, 0.2663, 0.6946], ["Ti", "1a", -0.0025, 0.5399, 0.0857], ["Ti", "1a", 0.01, 0.4591, 0.9124], ["Ti", "1a", 0.4927, 0.9469, 0.9124], ["Ti", "1a", 0.4966, 0.1304, 0.252], ["Ti", "1a", 0.4965, 0.2076, 0.4119], ["Ti", "1a", 0.4989, 0.2897, 0.5828], ["Ti", "1a", 0.5039, 0.0561, 0.086], ["Ti", "1a", 1.0023, 0.7911, 0.583], ["Ti", "1a", 0.9972, 0.7072, 0.4124], ["Ti", "1a", 0.994, 0.6281, 0.2533], ["O", "1a", 0.029, 0.6455, 0.1737], ["O", "1a", 0.0345, 0.4363, 0.8415], ["O", "1a", 0.0505, 0.7975, 0.4928], ["O", "1a", 0.1971, 0.857, 0.0877], ["O", "1a", 0.2189, 0.4613, 0.4059], ["O", "1a", 0.2073, 0.0982, 0.5789], ["O", "1a", 0.2504, 0.2252, 0.9316], ["O", "1a", 0.2305, 0.3968, 0.2589], ["O", "1a", 0.2504, 0.8963, 0.2623], ["O", "1a", 0.2419, 0.079, 0.7469], ["O", "1a", 0.2654, 0.5768, 0.7473], ["O", "1a", 0.2468, 0.7197, 0.9335], ["O", "1a", 0.2818, 0.5969, 0.5786], ["O", "1a", 0.2632, 0.9614, 0.4049], ["O", "1a", 0.2632, 0.3444, 0.0897], ["O", "1a", 0.432, 0.0948, 0.1738], ["O", "1a", 0.4336, 0.2928, 0.4928], ["O", "1a", 0.4596, 0.9207, 0.8414], ["O", "1a", 0.5231, 0.0455, 0.0121], ["O", "1a", 0.5328, 0.1997, 0.3342], ["O", "1a", 0.5598, 0.3459, 0.6541], ["O", "1a", 0.7123, 0.5211, 0.4226], ["O", "1a", 0.7192, 0.8069, 0.0984], ["O", "1a", 0.7366, 0.2251, 0.9251], ["O", "1a", 0.7261, 0.4111, 0.2469], ["O", "1a", 0.7264, 0.0378, 0.5612], ["O", "1a", 0.742, 0.081, 0.7477], ["O", "1a", 0.75, 0.9104, 0.2481], ["O", "1a", 0.7637, 0.5788, 0.7476], ["O", "1a", 0.7393, 0.7111, 0.927], ["O", "1a", 0.7618, 0.5391, 0.5603], ["O", "1a", 0.7627, 0.3, 0.1026], ["O", "1a", 0.7713, 0.0196, 0.4209], ["O", "1a", 0.9386, 0.8423, 0.6544], ["O", "1a", 0.9482, 0.5023, 0.0118], ["O", "1a", 0.9503, 0.6891, 0.3338]], "relaxed_in": "r²SCAN", "starting_structure": "a calculated one from the Materials Project"}, "values": {"refractive_index_at_long_wavelengths": 2.28, "electronic_permittivity": 5.21, "refractive_index_at_589_nm": 2.36, "refractive_index_at_589_nm_by_polarisation": {"at 38° from c": 2.34, "at 29° from b": 2.34, "at 14° from a": 2.39}, "birefringence_at_long_wavelengths": 0.043, "birefringence_at_589_nm": 0.05, "abbe_number": 24, "onset_of_direct_absorption_at_1_per_μm_eV": 4.38, "onset_above_band_gap_eV": 0.49, "onset_of_direct_absorption_at_10_per_μm_eV": 4.88, "direct_absorption_at_589_nm_per_μm": 0, "efficiency_of_an_ideal_solar_cell_0.5_μm_thick_by_direct_absorption_percent": 0.0}, "ground_state": {"method": "r²SCAN", "program": "dft", "energy_above_hull_meV_per_atom": 3, "magnetic_order": "none"}, "notes_on_the_results": {"notes": ["Every transition is moved up by 1.27 eV, which makes the least direct gap 3.94 eV, as in HSE06. The band gap in HSE06 is 3.89 eV, and without phonons nothing is absorbed between the two.", "The transition across r²SCAN's least direct gap, at Γ, is forbidden or nearly so: its Kane energy 2|p|²/m is under 0.01 eV. The first transition at that point whose mean Kane energy is 1 eV or more lies 0.90 eV higher.", "Direct absorption that is under 1 per μm, but can still matter in a thick piece, begins at the least direct gap of 3.94 eV.", "Some polarisation reaches 1 per μm at 4.32 eV, and at 4.46 eV all of them do, a spread of 0.14 eV. The first polarisation lies at 40° from a and the last at 30° from c, 78° apart.", "Up to 11 eV, the mean ε₂, smoothed by 0.1 eV, has peaks of 8.5 at 6.1 eV and 7.4 at 7.9 eV.", "Spin–orbit coupling, which is left out, narrows the least direct gap by 0.36 eV, and may move the onsets by as much.", "The remaining notes are on the crystal's structure and ground state.", "The crystal's relaxation moved far from the starting structure.", "Without spin–orbit coupling, a wide gap in r²SCAN of an oxide of Bi is typically within about 10% of the measured edge of absorption."]}, "run_times": {"this_property": ["HSE06 single point with band energies (58 atoms, 12 k-points, bands at 6 k-points): 2.4 min on 32 vCPUs (Intel Xeon).", "r²SCAN single point with independent-particle optics (58 atoms, 24 k-points, 12-point k-mesh for the optics, 480 bands, k·p interpolation between the k-points): 3.0 min on 16 vCPUs (Intel Xeon).", "r²SCAN single point with independent-particle optics (58 atoms, 24 k-points, 1 k-point for the optics, 158 empty bands): 2.2 min on 16 vCPUs (Intel Xeon).", "Together these used 2.6 vCPU-hours."]}}